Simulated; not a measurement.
{"formula": "HfTiS4", "space_group": "P2/m", "property": "band gap", "method": {"name": "HSE06, without phonons or spin–orbit coupling, but for the values that name the coupling", "program": "dft", "known_error": "In our tests on 150 semiconductors to which it gave 1 to 4 eV, HSE06 missed the measured gap by 0.3 eV on average, and was up to about 1 eV too narrow in ionic ones."}, "notes": ["HSE06's band edges were sought on its k-mesh, at points where the ground state's bands lie at or near their edges, and where its own levels pointed to a narrower gap. So a place that symmetry doesn't fix is usually taken from those bands, and is only rough.", "The change that spin–orbit coupling makes to the gap is from HSE06 made self-consistent with it.", "Coordinates of k are in the reciprocal axes of the conventional cell."], "values": {"band_gap_eV": 1.13, "gap_type": "indirect", "valence_top_at": "near k = (0.17, 0.02, 0)", "conduction_bottom_at": "zone-boundary point k = (0.5, 0.5, −0.5)", "least_direct_gap_eV": 1.29, "least_direct_gap_at": "Γ", "band_gap_with_spin_orbit_eV": 1.08, "least_direct_gap_with_spin_orbit_eV": 1.23}, "structure": {"cell": {"a": 6.107, "b": 3.527, "c": 5.803, "beta": 90.07}, "sites": [["Hf", "1a", 0, 0, 0], ["Ti", "1e", 0.5, 0.5, 0], ["S", "2m", 0.344, 0, 0.2415], ["S", "2n", 0.1769, 0.5, 0.7517]], "relaxed_in": "r²SCAN+rVV10", "starting_structure": "a calculated one from the Alexandria database"}, "ground_state": {"method": "r²SCAN+rVV10", "program": "dft", "energy_above_hull_meV_per_atom": 18, "band_gap_eV": 0.56, "band_gap_with_spin_orbit_eV": 0.54, "magnetic_order": "none"}, "run_times": {"this_property": ["HSE06 single point with band energies, 2 runs (6 atoms): 6 s (45 k-points, bands at 3 k-points) and 16 s (128 k-points, bands at 5 k-points) on 16 vCPUs (AMD EPYC).", "HSE06+SOC single point with band energies (6 atoms, 45 k-points, bands at 3 k-points): 38 s on 16 vCPUs (AMD EPYC).", "Together these used 16 vCPU-minutes."]}}